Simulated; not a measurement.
{"formula": "Mg15ZnO16", "space_group": "P4/mmm", "property": "Seebeck coefficient against doping and temperature", "of": {"carriers": "electrons"}, "method": {"name": "Boltzmann equation at a constant relaxation time, on r²SCAN's bands with spin–orbit coupling", "program": "The DFT code and BoltzTraP2 26.3.1", "known_error": "In our only tests with gaps over 1 eV in r²SCAN, on three oxides and TiCoSb, whose gaps reach 2.2 eV, it fell short of all 14 measured coefficients, typically by a third. Our checks add no k-points between the lines that a note describes, so a value can occasionally be off by several times what they show, above all where many bands cross near an edge, as in a supercell."}, "notes": ["But for a few atoms, the crystal's cell is nearly 16 copies of a smaller one. The smaller cell's bands and phonon branches are folded into this one's zone, so a gap may be direct, or a state or mode lie at Γ, only by that folding.", "Each mass is that of one parabolic band with as many electrons and the same conductivity or Seebeck coefficient.", "The values without an axis are for grains of all orientations side by side.", "While one sign of carrier conducts, the coefficient depends on how the relaxation time changes with energy, and not on its length. The second set of values has scattering in proportion to the density of states, which in doped crystals missed measurements by more, nearly always falling short, and sometimes had the wrong sign.", "The highest power factor is sought among the dopings of 10¹⁷ to 10²¹ per cm³ that give the coefficient the carriers' own sign, and leave the Fermi level within 0.5 eV of the gap.", "Doping only moves the Fermi level in the static crystal's bands, which is crude at 10²¹ per cm³. Phonon drag and polarons are left out, and whether the crystal can be so doped or so heated isn't calculated.", "The remaining notes are on the crystal's structure and ground state.", "The gap in r²SCAN is typically 20 to 30% too narrow, by our tests."], "caution": "Some of these results are doubtful; see the notes after them.", "values": {"net_doping_per_cm3": [1e+18, 1e+19, 1e+20, 1e+21], "seebeck_coefficient_microvolt_per_K": {"300 K": [-366, -180, -52, null], "600 K": [-456, -262, -99, null], "900 K": [-510, -314, -137, null]}, "seebeck_coefficient_with_scattering_by_density_of_states_microvolt_per_K": {"300 K": [-322, -140, -32, null], "600 K": [-409, -217, -65, null], "900 K": [-460, -265, -95, null]}, "seebeck_coefficient_by_axis_microvolt_per_K": {"a": {"300 K": [-366, -180, -52, null], "600 K": [-457, -263, -99, null], "900 K": [-510, -314, -138, null]}, "c": {"300 K": [-366, -179, -52, null], "600 K": [-456, -262, -98, null], "900 K": [-509, -313, -136, null]}}, "conductivity_over_relaxation_time_1e18_per_ohm_m_s": {"300 K": [0.074, 0.74, 6.9, null], "600 K": [0.072, 0.72, 6.8, null], "900 K": [0.07, 0.7, 6.7, null]}, "conductivity_over_relaxation_time_by_axis_1e18_per_ohm_m_s": {"a": {"300 K": [0.075, 0.74, 7.0, null], "600 K": [0.073, 0.72, 6.9, null], "900 K": [0.071, 0.7, 6.8, null]}, "c": {"300 K": [0.073, 0.73, 6.8, null], "600 K": [0.071, 0.7, 6.7, null], "900 K": [0.068, 0.68, 6.5, null]}}, "fermi_level_above_the_conduction_band_bottom_eV": {"300 K": [-0.04, 0.03, 0.2, null], "600 K": [-0.14, -0.01, 0.19, null], "900 K": [-0.26, -0.08, 0.17, null]}, "conductivity_mass_in_electron_masses": {"300 K": [0.38, 0.38, 0.41, null], "600 K": [0.39, 0.39, 0.41, null], "900 K": [0.4, 0.4, 0.42, null]}, "seebeck_mass_in_electron_masses": {"300 K": [0.37, 0.37, 0.38, null], "600 K": [0.38, 0.38, 0.38, null], "900 K": [0.38, 0.38, 0.39, null]}, "highest_power_factor_over_relaxation_time_1e10_W_per_m_K2_s": {"300 K": 2.5, "600 K": 7.0, "900 K": 13}, "doping_at_that_power_factor_per_cm3": {"300 K": 2e+19, "600 K": 5e+19, "900 K": 1e+20}, "seebeck_coefficient_at_that_power_factor_microvolt_per_K": {"300 K": -129, "600 K": -136, "900 K": -134}, "gap_of_these_bands_eV": 5.03}, "structure": {"cell": {"a": 5.952, "c": 8.418}, "sites": [["Mg", "1a", 0, 0, 0], ["Mg", "1b", 0, 0, 0.5], ["Mg", "1c", 0.5, 0.5, 0], ["Mg", "2e", 0, 0.5, 0.5], ["Mg", "2f", 0, 0.5, 0], ["Mg", "8r", 0.25, 0.25, 0.2501], ["Zn", "1d", 0.5, 0.5, 0.5], ["O", "2g", 0, 0, 0.2497], ["O", "2h", 0.5, 0.5, 0.2471], ["O", "4i", 0, 0.5, 0.2504], ["O", "4j", 0.2499, 0.2499, 0], ["O", "4k", 0.2473, 0.2473, 0.5]], "relaxed_in": "r²SCAN", "starting_structure": "a guess, made by putting other elements into another crystal's structure, and relaxing or resizing it with learned potentials"}, "ground_state": {"method": "r²SCAN", "program": "dft", "energy_above_hull_meV_per_atom": 6, "magnetic_order": "none"}, "notes_on_the_results": {"notes": ["The bands have a gap of 5.03 eV, against a gap of 5.03 eV without spin–orbit coupling.", "Within 0.3 eV of their bottom, the conduction bands have minima at Γ (one valley).", "The sums count the calculated bands' states within 1.2 eV of the band edges, with BoltzTraP2's limit on the Fermi function's argument (fd._FD_XMAX) set to 60. For the second set, our script finds the mean squared velocity at each energy in bins of 0.005 meV, on up to eight randomly shifted k-meshes.", "BoltzTraP2 interpolated the bands from 206 k-points that symmetry leaves distinct, and misses further points near the edges by about 1 meV. The crystal's lattice planes lie up to 8.4 Å apart, so each k-point near a band edge was put on a line of 12 across the zone, at right angles to those planes. As a check, the sums were repeated with lines of half as many, and with a Fourier series that is smoother from one line to the next, each time with other random shifts. That changes the given tables of Seebeck coefficients and conductivities by 1% or less, with a coefficient's size taken as at least 86 μV/K and at most 500.", "A null Seebeck coefficient at one doping is where the Fermi level would lie over 0.5 eV beyond the gap, which wasn't calculated."]}, "run_times": {"this_property": ["r²SCAN+SOC single point with band energies, 3 runs (32 atoms, 36 k-points): from 19 s (bands at 19 k-points) to 39 s (bands at 56 k-points) on 16 vCPUs (AMD EPYC), summing to 80 s.", "r²SCAN+SOC single point with band energies (32 atoms, 36 k-points, bands at 137 k-points): 2.8 min on 16 vCPUs (Intel Xeon).", "BoltzTraP2, band interpolation and Boltzmann transport, 3 runs (32 atoms, 20 bands): from 14 s to 17 s (both of those: 206 irreducible k-points) on 4 vCPUs (AMD EPYC), summing to 46 s.", "BoltzTraP2, band interpolation and search for valleys (32 atoms, 20 bands, 75 irreducible k-points): 2 s on 4 vCPUs (Intel Xeon).", "Together these used 70 vCPU-minutes."]}}